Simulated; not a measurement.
{"formula": "ZrAuIn", "space_group": "F-43m", "property": "relaxed structure and formation energy", "method": {"name": "r²SCAN", "program": "our DFT code", "known_error": "On alloys and other crystals with few anions or none in our tests, it missed measured formation enthalpies by 0.05 eV per atom and volumes by 1.5% on average. Its competing phases and elements may have used one too. Put on one zero, their energies agreed within 0.13 meV per atom in nine of ten, but about one magnetic run in fifty ended in another state."}, "notes": ["A learned potential took the relaxation's first steps, and DFT finished it. No distortion of lower symmetry was looked for, except any that an order of spins or orbitals brings, so the crystal may be unstable against one.", "The values with spin–orbit coupling rest on a further run, with no atom moved. All the others leave it out. In our tests on six compounds, our DFT code and VASP differed by 0.01 eV per atom on average in the coupling's effect on the formation energy.", "The hull is built from a list of measured and predicted phases of these elements, in the same method. Most of those were relaxed by a learned potential and then loosely by DFT, which in a few left the potential's cell as it was.", "In our tests the cohesive energies of 22 transition metals missed by 0.4 eV per atom on average, and a compound carries its elements' errors in proportion.", "The formation energy is relative to ω-Zr (lower in r²SCAN than its usual form), fcc Au and tetragonal In.", "The relaxed crystal is itself among the listed phases, one from the Materials Project.", "In an intermetallic compound, boride, carbide or silicide of a transition metal, the gap in r²SCAN can be too wide as well as too narrow.", "With spin–orbit coupling a gap in r²SCAN is usually too narrow, so it needn't be nearer the real one than the gap without."], "caution": "Some of these results are doubtful; see the notes after them.", "values": {"formation_energy_eV_per_atom": -0.617, "energy_above_hull_meV_per_atom": 0, "cohesive_energy_eV_per_atom": 4.45, "band_gap_eV": 0.6, "gap_is_direct": false, "least_direct_gap_eV": 0.76, "density_g_per_cm3": 9.9, "volume_Å3_per_atom": 22.54, "magnetic_order": "none", "formation_energy_with_spin_orbit_eV_per_atom": -0.659, "band_gap_with_spin_orbit_eV": 0.48, "least_direct_gap_with_spin_orbit_eV": 0.72, "dimensions_of_bonding": 3, "is_polar": false, "nearest_neighbours_Å": {"Au–In": 2.8, "Zr–Au": 2.8}, "neighbours": {"Zr": "4 Au at 2.80 Å and 6 In at 3.23 Å", "Au": "4 Zr at 2.80 Å and 4 In at 2.80 Å", "In": "4 Au at 2.80 Å and 6 Zr at 3.23 Å"}, "lowest_mixture_of_other_formulas": [{"formula": "Zr2Au2In", "space_group": "P4_2/mnm", "share_of_atoms": 0.714, "formation_energy_eV_per_atom": -0.615, "structure_is_from": "the Materials Project"}, {"formula": "AuIn2", "space_group": "Fm-3m", "share_of_atoms": 0.143, "formation_energy_eV_per_atom": -0.312, "structure_is_from": "the Materials Project"}, {"formula": "ZrIn2", "space_group": "I4_1/amd", "share_of_atoms": 0.143, "formation_energy_eV_per_atom": -0.4, "structure_is_from": "the Materials Project"}], "energy_above_that_mixture_meV_per_atom": -76}, "structure": {"cell": {"a": 6.467}, "sites": [["Zr", "4a", 0, 0, 0], ["Au", "4c", 0.25, 0.25, 0.25], ["In", "4b", 0.5, 0.5, 0.5]], "relaxed_in": "r²SCAN", "before_relaxation": {"source": "a calculated one from the Materials Project", "space_group": "F-43m", "cell": {"a": 6.471}, "sites": [["Zr", "4a", 0, 0, 0], ["Au", "4c", 0.25, 0.25, 0.25], ["In", "4b", 0.5, 0.5, 0.5]]}}, "notes_on_the_results": {"notes": ["With a gap as narrow as this crystal's, r²SCAN can put the wrong valley lowest, as it does in Ge.", "Learned potentials relaxed some other structures of this formula and put them higher, and DFT didn't calculate them. The nearest is in space group P-6m2, and is estimated to lie about 135 meV per atom higher.", "No moments survive from a start with parallel spins.", "The band gap is indirect, from Γ to X. The least direct gap lies at X."]}, "run_times": {"relaxation_and_ground_state": ["The learned potential PET-MAD, first guess at the structure, which DFT may not use (3 atoms): 12 s on 4 vCPUs (AMD EPYC).", "Our DFT code, r²SCAN single point, 3 runs (3 atoms): from 6 s (8×8×8 k-mesh) to 9 s (5×5×5 k-mesh, spin-polarised) on 4 vCPUs, summing to 21 s.", "Our DFT code, r²SCAN relaxation (3 atoms, 7×7×7 k-mesh, 3 steps): 6 s on 4 vCPUs (AMD EPYC).", "Our DFT code, r²SCAN single point with band energies, 3 runs (3 atoms, 7×7×7 k-mesh): from 7 s (bands at 12 k-points) to 8 s (bands at 72 k-points) on 4 vCPUs (AMD EPYC), summing to 22 s.", "Our DFT code, r²SCAN+SOC single point with band energies, 2 runs (3 atoms, 6×6×6 k-mesh): 8 s (with a search for the band edges over many further k-points) and 10 s (bands at 9 k-points) on 4 vCPUs (AMD EPYC).", "Together these used 5.3 vCPU-minutes."]}}